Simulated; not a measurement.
{"formula": "Sr3Mn2RuO9", "space_group": "P-3m1", "property": "optical response and colour of a metal", "method": {"name": "r²SCAN+U (U = 1.7 eV on Mn)", "program": "dft", "known_error": "In our tests on 21 metals, its reflectance near 633 nm missed the measured one by 4 percentage points in the median, but by 19 to 28 in copper, TiN and AuAl₂, and in an earlier test by 38 in VN."}, "notes": ["The spectrum is that of independent particles, without local fields or spin–orbit coupling. The free electrons' damping isn't calculated, but taken as 0.1 eV. The transitions between bands are smeared by 0.1 eV, and their lifetimes, which would smooth peaks and dips, are left out.", "A reflectance is a flat surface's at normal incidence, and the colour is that of its mirror reflection in daylight. They and ε are means over polarisations. The film is free-standing and has that mean ε, and the sunlight is AM1.5G. The sphere is far smaller than the wavelength, and a value for a range is a mean over photon energy.", "These are the figures of the magnetic order that is given, and can change much with that order. The plasma energy and colour can be far off if the moments are false.", "The lowest plasmon is taken as the first energy at which ε₁ rises through zero with an ε₂ under 2, or under 5 if that zero is sharp. The strongest peak of energy loss can lie far higher.", "The remaining notes are on the crystal's structure and ground state.", "r²SCAN+U can choose the wrong magnetic order, or give one to a crystal that really has none."], "caution": "The crystal's structure or ground state is in some doubt; see the notes after the results.", "values": {"unscreened_plasma_energy_of_free_electrons_eV": 2.37, "polarisation_of_plasmon_and_onset": "none, as they are those of the mean ε", "lowest_plasmon_eV": 1.17, "interband_onset_eV": null, "width_of_clear_window_above_plasmon_eV": 0.0, "reflectance_percent": {"450 nm": 24, "550 nm": 23, "633 nm": 22, "650 nm": 22}, "permittivity_at_633_nm": {"ε1": 6.2, "ε2": 3.6}, "interband_ε2": {"0.5 eV": 15, "0.75 eV": 8.0, "1 eV": 3.1, "1.25 eV": 1.1, "1.5 eV": 1.5, "2 eV": 3.6, "3 eV": 4.8, "5 eV": 4.2}, "colour_CIELAB": {"L*": 56, "a*": -3, "b*": -2, "C*": 4}, "sunlight_absorbed_by_an_opaque_piece_percent": 72, "daylight_through_a_10_nm_film_percent": 63, "width_of_hyperbolic_range_eV": 0.0, "absorption_of_a_small_sphere_in_water_um2_per_um3": {"400 to 700 nm": 12, "700 to 1350 nm": 11}, "mean_interband_ε2_from_800_to_2500_nm": 5.0}, "structure": {"cell": {"a": 5.481, "c": 6.716}, "sites": [["Sr", "1a", 0, 0, 0], ["Sr", "2d", "1/3", "2/3", 0.3273], ["Mn", "2d", "1/3", "2/3", 0.8386], ["Ru", "1b", 0, 0, 0.5], ["O", "3e", 0.5, 0, 0], ["O", "6i", 0.1668, 0.8332, 0.6668]], "relaxed_in": "r²SCAN+U (U = 1.7 eV on Mn)", "starting_structure": "a calculated one from the Alexandria database"}, "ground_state": {"method": "r²SCAN+U", "program": "dft", "energy_above_hull_meV_per_atom": 11, "magnetic_order": "ferrimagnetic"}, "notes_on_the_results": {"notes": ["The free electrons' plasma energy is 2.37 eV (2.3 across c and 2.4 along c). With the transitions between bands, the lowest plasmon lies at 1.17 eV, where the mean ε₁ rises through zero and ε₂, with the free electrons' part, is 1.6. By axis, the lowest plasmons are: 1.20 eV across c and 1.10 eV along c.", "Up to 8 eV, the mean ε₂ of the transitions between bands has local peaks of 7.7 at 3.7 eV and 4.0 at 6.9 eV. It is already over 1 at 0.3 eV, the lowest energy that is looked at, so no onset is given. It is over 1 at the plasmon, so no clear window, in which it would stay under 1, opens there.", "At 633 nm, depending on the polarisation, it reflects 21% across c and 24% along c, a contrast of 3 points.", "Between 0.5 and 5 eV, a small sphere of it in water absorbs with its most prominent peak at 1.06 eV, where its cross-section for each volume is 32 μm² per μm³ and ε is −2.8 + 2.9i for the polarisation that absorbs most. By 5 eV that cross-section has risen further, to 51. The sphere's plasmon needs ε₁ near −3.5 and a small ε₂.", "From 1.11 eV to 1.19 eV, ε₁ is negative for one polarisation and positive for another. But to count as hyperbolic it has to be larger in size than ε₂ in both, and no such range is 0.05 eV wide. Within that stretch it comes nearest at 1.15 eV, where ε is −0.93 + 1.9i across c and 0.89 + 1.5i along c.", "The remaining notes are on the crystal's structure and ground state.", "The Mn ions lie on a symmetry axis and, by a rough count from the net moment, may have their d level partly filled, and no run started from a Jahn–Teller distortion that alternates from ion to ion. So r²SCAN+U could have missed a gap that needs such a distortion, or an order of the orbitals or charges.", "The crystal comes out as a metal with its U, which suits insulators: a U favours moments, and an order of charges or orbitals that would open a gap can be missed.", "The ground state leaves out spin–orbit coupling, which is strong on Ru, and can change or remove the moments, and with them the order and any gap."]}, "run_times": {"this_property": ["r²SCAN+U single point with independent-particle optics (15 atoms, 486 k-points, 155 bands, k·p interpolation between the k-points, spin-polarised): 85 s on 16 vCPUs (AMD EPYC)."]}}